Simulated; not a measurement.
{"formula": "Ca4MgSe5", "space_group": "R-3m", "property": "quasiparticle band gap", "method": {"name": "G₀W₀ from r²SCAN, without phonons or spin–orbit coupling, but for the values that name the coupling", "program": "dft", "known_error": "In our tests on 44 semiconductors without heavy atoms, none an oxide, G₀W₀ from r²SCAN missed the measured band gap by 0.15 eV on average, and was more often too wide."}, "notes": ["For the gap with spin–orbit coupling, each band edge is moved as the coupling moves it in r²SCAN.", "Excitons absorb light below this gap: by some tens of meV in a covalent semiconductor, by up to several tenths of an eV in an oxide, and by 1 to 4 eV where molecular ions or separate groups, such as NO₂⁻ or VO₄³⁻, hold them.", "The DFT code gives the quasiparticle levels, and our own scripts extrapolate them in plane waves and k-points and interpolate them onto a denser mesh of k-points.", "Coordinates of k are in the reciprocal axes of the conventional cell."], "values": {"band_gap_eV": 4.01, "gap_type": "indirect", "valence_top_at": "Γ", "conduction_bottom_at": "zone-boundary point k = (0, 0.5, 1)", "least_direct_gap_eV": 4.7, "least_direct_gap_at": "Γ", "numerical_error_eV": 0.07, "quasiparticle_weight_at_valence_top": 0.79, "quasiparticle_weight_at_conduction_bottom": 0.81, "gap_between_the_same_states_in_r²SCAN_eV": 2.52, "gap_between_the_same_states_with_bare_exchange_eV": 9.3, "band_gap_with_spin_orbit_eV": 3.9, "least_direct_gap_with_spin_orbit_eV": 4.59}, "structure": {"cell": {"a": 4.114, "c": 50.422}, "sites": [["Ca", "6c", 0, 0, 0.2009], ["Ca", "6c", 0, 0, 0.3974], ["Mg", "3a", 0, 0, 0], ["Se", "3b", 0, 0, 0.5], ["Se", "6c", 0, 0, 0.0983], ["Se", "6c", 0, 0, 0.3038]], "relaxed_in": "r²SCAN+rVV10", "starting_structure": "a calculated one from the Alexandria database"}, "ground_state": {"method": "r²SCAN+rVV10", "program": "dft", "energy_above_hull_meV_per_atom": 14, "band_gap_eV": 2.49, "magnetic_order": "none"}, "notes_on_the_results": {"notes": ["G₀W₀ starts from r²SCAN without rVV10, whose gap on this structure is 2.52 eV.", "On 25 k-points, with the screening and the empty bands cut off at 100 eV, G₀W₀'s gap is an unconverged 3.79 eV. Extrapolating the mesh, from 16 and 25 points, changes that by +0.02 eV. Extrapolating the basis, by runs with harder PAW files and cutoffs of up to 260 eV on a coarser mesh, and by a remainder that is fitted to higher cutoffs in small cells, changes it by +0.20 eV. The numerical error is about ±0.07 eV, mostly from the basis."]}, "run_times": {"this_property": ["G₀W₀@r²SCAN quasiparticle energies with their ground state, 5 runs (10 atoms): from 16 s (4 k-points, 624 bands, 100 eV screening cutoff) to 42 s (4 k-points, 1,250 bands, 165 eV screening cutoff) on 4 vCPUs (Intel Xeon), summing to 2.3 min.", "G₀W₀@r²SCAN quasiparticle energies with their ground state (10 atoms, 4 k-points, 2,410 bands, 260 eV screening cutoff): 30 s on 16 vCPUs (Intel Xeon).", "r²SCAN+rVV10 single point with band energies (10 atoms, 49 k-points, bands at 2 k-points): 9 s on 4 vCPUs (Intel Xeon).", "r²SCAN single point, 2 runs (10 atoms): 7 s (49 k-points) and 12 s (196 k-points) on 4 vCPUs (AMD EPYC).", "r²SCAN single point with band energies, 2 runs (10 atoms, 49 k-points): 8 s (bands at 8 k-points) and 13 s (bands at 28 k-points) on 4 vCPUs (AMD EPYC).", "r²SCAN+SOC single point with band energies (10 atoms, 49 k-points, with a search for the band edges over many further k-points): 15 s on 16 vCPUs (Intel Xeon).", "Together these used 24 vCPU-minutes."]}}